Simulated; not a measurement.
{"formula": "Cs2LiIn3F12", "space_group": "R-3m", "property": "effective masses", "method": {"name": "r²SCAN without spin–orbit coupling or phonons, as the bare bands' conductivity masses, averaged over each edge's carriers at 300 K", "program": "The DFT code and BoltzTraP2 26.3.1", "known_error": "We have no test on bands as narrow as its holes', whose masses depend strongly on the functional, and whose real carriers often hop as small polarons, while in our tests the electrons' masses of 12 semiconductors were 8% off HSE06's."}, "notes": ["A carrier's mass is the harmonic mean over directions.", "The distance to the next band is the least at one k-point, among the states within 0.1 eV of the edge.", "Coordinates of k are in the reciprocal axes of the conventional cell.", "The remaining notes are on the crystal's structure and ground state.", "The gap of a halide in r²SCAN is typically 25 to 35% too narrow, by our tests."], "caution": "Some of these results are doubtful; see the notes after them.", "values": {"electron_mass_mₑ": 0.61, "electron_masses_by_direction_mₑ": {"in the ab plane": 0.6, "along c": 0.63}, "electron_density_of_states_mass_mₑ": 0.6, "effective_density_of_conduction_states_at_300_K_per_cm3": 1.2e+19, "conduction_bottom_at": "Γ", "distance_to_the_next_conduction_band_eV": 2.87, "hole_mass_mₑ": 20, "hole_masses_by_direction_mₑ": {"in the ab plane": 21, "along c": 17}, "hole_density_of_states_mass_mₑ": 21, "effective_density_of_valence_states_at_300_K_per_cm3": 2.4e+21, "valence_top_at": "Γ", "distance_to_the_next_valence_band_eV": 0.0}, "structure": {"cell": {"a": 7.776, "c": 18.257}, "sites": [["Cs", "6c", 0, 0, 0.3608], ["Li", "3a", 0, 0, 0], ["In", "9d", 0.5, 0, 0.5], ["F", "18h", 0.1268, 0.8732, 0.9392], ["F", "18h", 0.1306, 0.8694, 0.1959]], "relaxed_in": "r²SCAN", "starting_structure": "a calculated one from the Open Quantum Materials Database"}, "ground_state": {"method": "r²SCAN", "program": "dft", "energy_above_hull_meV_per_atom": 27, "magnetic_order": "none"}, "notes_on_the_results": {"notes": ["HSE06 puts the valence top at zone-boundary point k = (0.5, 0, 0.5), so the holes' masses may differ from these."]}, "run_times": {"this_property": ["r²SCAN single point with band energies, 2 runs (18 atoms, 3×3×3 k-mesh): 5 s (bands at 6 k-points) and 23 s (bands at 31 k-points) on 4 vCPUs.", "r²SCAN single point with band energies, 3 runs (18 atoms, 3×3×3 k-mesh): from 7 s (bands at 83 k-points) to 36 s (bands at 320 k-points) on 16 vCPUs, summing to 53 s.", "BoltzTraP2, band interpolation and Boltzmann transport (18 atoms, 11 bands, 88 irreducible k-points): 7 s on 4 vCPUs (AMD EPYC).", "Together these used 16 vCPU-minutes."]}}